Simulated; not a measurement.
{"material": "Pm-3m Fe₄N(110) on I4/mmm MoSi₂(001)", "family": "joints between two conductors", "design": {"substrate": "MoSi2", "film": "Fe4N", "fit": 1}, "method": "One abrupt interface between two stoichiometric slabs in vacuum, at 0 K, with the film strained to the substrate. Indices are on the axes of each space group's standard setting. Each crystal was relaxed beforehand in r²SCAN+rVV10 in VASP. The learned potential PET-MAD ranked its faces and endings, and with D3 chose the arrangement, and but for magnetic metals and some other magnets set the film's thinning and inner displacements and each slab's far face, which DFT holds as they are. r²SCAN+rVV10 in our DFT code (PAW, 480 eV, dipole correction) relaxed up to 6 Å on each side of the interface, and the same atoms of each slab alone, for up to three pairs of endings. The values are those of the pair with the highest work of separation less the cost of its two cuts, which is the potential's less what the bare slabs gain in DFT.", "check_against_measurements": {"summary": "The works were compared with published values for 30 pairs. The 6 pairs of solid elements, whose values rest on estimated surface energies, were 0.27 J/m² off (root mean square), but the 24 of a metal on a carbide, nitride or boride, mostly measured as liquid drops and then raised by 28% (the median by which the solid metals' calculated surface energies exceed their liquids' measured surface tensions), were 1.3 J/m² too high on average, and their differences hardly beat predicting none (1.15 against 1.26 J/m²). The work functions of 41 faces, nearly all of elements, were 0.31 eV off, and 0.11 eV too low on average. Works between other compounds, and the distance, are unchecked. About a fifth of the library was added after this comparison: most of its magnets, ordered alloys and semimetals, every crystal of over 24 atoms, and those with Pr, Nd or a noble gas.", "properties": {"work of separation": {"bar": "missed, with an error in a change of 1.18 J/m², against a bar of 0.45 and 1.44 for predicting no change", "least_change_taken_as_resolved": "1.45 J/m²"}, "contact potential": {"bar": "missed, with an error in a change of 0.41 eV, against a bar of 0.30 and 0.82 for predicting no change", "least_change_taken_as_resolved": "0.45 eV"}}}, "warnings": ["r²SCAN often makes a magnetic metal's moments too large, as it may Fe₄N's.", "Nothing tests how far the two crystals would react in time, or whether this interface could be grown. Other faces, endings or oxygen contents can give very different values."], "caution": "Some of these results are doubtful; see the notes after them.", "substrate": {"formula": "MoSi2", "space_group": "I4/mmm", "lattice_lengths_A": [3.198, 3.198, 7.817], "face": "(001)", "cells_in_the_ending": 1, "outer_planes_before_relaxing": "Si, Mo at 1.3 Å, Si at 2.6 Å", "on_the_relaxed_bare_face": "each element's outermost atom lies at a depth of 0.0 Å for Si and 1.2 Å for Mo", "bare_work_function_eV": 4.58}, "film": {"formula": "Fe4N", "space_group": "Pm-3m", "lattice_lengths_A": [3.789, 3.789, 3.789], "face": "(110)", "cells_in_the_ending": 1, "outer_planes_before_relaxing": "Fe₂, Fe₂N at 1.3 Å, Fe₂ at 2.7 Å", "on_the_relaxed_bare_face": "each element's outermost atom lies at a depth of 0.0 Å for Fe and 1.1 Å for N", "note": "The lattice lengths are the unstrained crystal's, and the bare levels the strained film's.", "bare_work_function_eV": 4.06}, "fit": "3 cells of Fe₄N(110) on 6 of MoSi₂(001), with [1-11] along [100], in 61.4 Å² and 129 atoms; the film is strained by +3.4% and −2.5% in the plane and −0.4% along its normal", "values": {"work_of_separation_J_per_m2": 3.9, "shortest_distance_across_A": 2.27, "contact_potential_eV": -0.52}, "standard_errors": {}, "definitions": {"work_of_separation_J_per_m2": "The energy to part the interface into two relaxed slabs, with the film still strained.", "shortest_distance_across_A": "The shortest distance between an atom of the substrate and one of the film.", "contact_potential_eV": "The film's work function less the substrate's, on the bare faces that join."}, "search": ["the learned potential PET-MAD, with D3's dispersion, relaxed 30 placings of 3 pairs of endings, and has a work of separation of 5.33 J/m² for this one", "MoSi₂ ends, before relaxing and in one cell of its face, in Si, Mo at 1.3 Å, Si at 2.6 Å", "Fe₄N ends, before relaxing and in one cell of its face, in Fe₂, Fe₂N at 1.3 Å, Fe₂ at 2.7 Å", "the potential has no spin, and was given Cr in place of Fe", "in the search, magnetic Fe₄N kept its bulk's structure throughout"], "other_endings": ["in the same DFT with Fe₄N ending in Fe, Fe₂N at 1.3 Å, Fe₂ at 2.7 Å (the cut goes through a plane of Fe₂, and leaves it partly filled, with Fe), which ranks 0.93 J/m² behind: contact potential −0.85 eV and work of separation 3.23 J/m², with a bare work function of 3.72 eV for Fe₄N and N–Si nearest across (its joined cell's furthest atom, of Si, moved 1.59 Å; less sure, for a rearranged joined cell)"], "bonding": "shortest distance across 2.27 Å (Fe–Si, the film's atom first); contacts within 1.17 times their covalent radii and 0.7 Å of both atoms' shortest: Fe–Si 39.1 per nm² at 2.27–2.76 Å, Fe–Mo 4.9 per nm² at 2.78–2.91 Å", "magnetism": ["bulk Fe₄N is ferromagnetic, with 2.7 to 3.1 µB on Fe and 10.9 µB for each formula unit, which came lowest from 6 collinear starts in VASP's r²SCAN before it was relaxed, by 132 meV for each magnetic atom; longer and non-collinear orders weren't tried, and the real crystal's may differ", "in our DFT code's spheres, which differ from VASP's, its magnetic atoms nearest the interface have 2.0 to 2.5 µB on Fe, against 2.8 µB on Fe at the bare face; inside the slab they have 2.5 to 3.1 µB on Fe", "with spins started as in the bulk, the joined cell has 162.4 µB, and its parts 169.5"], "moments_of_the_structures_atoms_bohr_magnetons": [-0.0, -0.0, -0.0, -0.0, -0.0, -0.0, -0.0, 0.07, -0.03, -0.0, -0.0, -0.0, -0.0, 0.0, -0.01, -0.0, -0.02, -0.05, -0.0, 0.0, 0.0, -0.0, 0.01, -0.0, -0.0, -0.0, -0.04, -0.0, 0.0, 0.0, -0.0, -0.0, -0.0, -0.0, 0.12, -0.08, -0.0, -0.0, 0.0, -0.0, 0.0, -0.0, 0.0, -0.06, -0.04, -0.0, 0.0, -0.0, -0.0, 0.01, -0.0, -0.0, 0.01, -0.08, 3.24, 2.62, 0.07, 2.52, 2.52, 3.1, 2.57, 0.09, 2.5, 2.5, 3.12, 2.55, 0.07, 2.48, 2.5, 3.12, 2.51, 0.06, 2.41, 2.51, 2.81, 2.5, 0.01, 2.19, 1.96, 3.24, 2.62, 0.07, 2.52, 2.52, 3.1, 2.57, 0.09, 2.5, 2.5, 3.12, 2.55, 0.07, 2.49, 2.51, 3.12, 2.54, 0.07, 2.45, 2.43, 3.1, 2.23, 0.05, 2.0, 2.53, 3.24, 2.62, 0.07, 2.52, 2.52, 3.1, 2.57, 0.09, 2.5, 2.49, 3.12, 2.54, 0.07, 2.5, 2.47, 3.11, 2.52, 0.06, 2.49, 2.47, 3.0, 2.4, 0.04, 2.4, 2.41], "structure": {"cell_A": [[6.396, 0.0, 0.0], [0.0, 9.594, 0.0], [0.0, 0.0, 38.4]], "symbols": "Si Mo Si Si Mo Si Si Mo Si Si Mo Si Si Mo Si Si Mo Si Si Mo Si Si Mo Si Si Mo Si Si Mo Si Si Mo Si Si Mo Si Si Mo Si Si Mo Si Si Mo Si Si Mo Si Si Mo Si Si Mo Si Fe Fe N Fe Fe Fe Fe N Fe Fe Fe Fe N Fe Fe Fe Fe N Fe Fe Fe Fe N Fe Fe Fe Fe N Fe Fe Fe Fe N Fe Fe Fe Fe N Fe Fe Fe Fe N Fe Fe Fe Fe N Fe Fe Fe Fe N Fe Fe Fe Fe N Fe Fe Fe Fe N Fe Fe Fe Fe N Fe Fe Fe Fe N Fe Fe", "substrate_atoms": 54, "positions_from_the_learned_potential_A": [[1.6, 1.6, 7.32], [6.4, 9.59, 8.56], [1.6, 1.6, 9.82], [3.2, 3.2, 11.12], [1.6, 1.6, 12.39], [0.0, 9.59, 13.67], [1.61, 1.62, 15.09], [6.39, 0.0, 16.15], [5.29, 1.03, 17.98], [1.6, 4.79, 7.32], [6.4, 3.2, 8.56], [1.6, 4.8, 9.82], [3.2, 6.4, 11.12], [1.6, 4.8, 12.39], [6.38, 3.17, 13.7], [1.49, 4.78, 15.0], [6.32, 3.13, 16.31], [1.32, 4.48, 17.73], [1.6, 7.99, 7.32], [6.4, 6.39, 8.56], [1.6, 7.99, 9.82], [3.2, 0.0, 11.12], [1.6, 7.99, 12.39], [0.01, 6.42, 13.69], [1.69, 7.99, 15.04], [0.08, 6.46, 16.25], [1.13, 8.75, 18.06], [4.8, 1.6, 7.32], [3.2, 9.59, 8.56], [4.8, 1.6, 9.82], [6.4, 3.2, 11.12], [4.8, 1.6, 12.39], [3.2, 0.0, 13.71], [4.72, 1.61, 15.03], [3.2, 0.01, 16.39], [3.24, 2.27, 18.18], [4.8, 4.79, 7.32], [3.2, 3.2, 8.56], [4.8, 4.8, 9.82], [6.4, 6.4, 11.12], [4.8, 4.8, 12.39], [3.18, 3.2, 13.67], [4.91, 4.81, 15.03], [3.16, 3.35, 16.15], [5.19, 5.5, 18.0], [4.8, 7.99, 7.32], [3.2, 6.39, 8.56], [4.8, 7.99, 9.82], [6.4, 0.0, 11.12], [4.8, 7.99, 12.39], [3.22, 6.39, 13.68], [4.78, 7.99, 15.08], [3.22, 6.24, 16.19], [3.19, 7.5, 18.12], [3.22, 2.47, 31.08], [1.08, 4.07, 31.08], [2.15, 5.67, 31.08], [5.35, 3.27, 29.75], [3.22, 4.87, 29.75], [1.08, 4.07, 28.41], [3.22, 2.47, 28.41], [4.28, 4.07, 28.41], [3.22, 4.87, 27.08], [5.35, 3.27, 27.08], [3.22, 2.47, 25.74], [1.08, 4.07, 25.74], [2.15, 5.67, 25.74], [5.35, 3.27, 24.41], [3.22, 4.87, 24.41], [1.08, 4.07, 23.08], [3.22, 2.47, 23.08], [4.28, 4.07, 23.08], [3.22, 4.87, 21.74], [5.35, 3.27, 21.74], [3.22, 2.47, 20.41], [1.08, 4.07, 20.41], [2.15, 5.67, 20.41], [5.35, 3.27, 19.08], [3.22, 4.87, 19.08], [5.35, 5.67, 31.08], [3.22, 7.27, 31.08], [4.28, 8.86, 31.08], [1.08, 6.47, 29.75], [5.35, 8.07, 29.75], [3.22, 7.27, 28.41], [5.35, 5.67, 28.41], [0.02, 7.27, 28.41], [5.35, 8.07, 27.08], [1.08, 6.47, 27.08], [5.35, 5.67, 25.74], [3.22, 7.27, 25.74], [4.28, 8.86, 25.74], [1.08, 6.47, 24.41], [5.35, 8.07, 24.41], [3.22, 7.27, 23.08], [5.35, 5.67, 23.08], [0.02, 7.27, 23.08], [5.35, 8.07, 21.74], [1.08, 6.47, 21.74], [5.35, 5.67, 20.41], [3.22, 7.27, 20.41], [4.28, 8.86, 20.41], [1.08, 6.47, 19.08], [5.35, 8.07, 19.08], [1.08, 8.86, 31.08], [5.35, 0.87, 31.08], [0.02, 2.47, 31.08], [3.22, 0.07, 29.75], [1.08, 1.67, 29.75], [5.35, 0.87, 28.41], [1.08, 8.86, 28.41], [2.15, 0.87, 28.41], [1.08, 1.67, 27.08], [3.22, 0.07, 27.08], [1.08, 8.86, 25.74], [5.35, 0.87, 25.74], [0.02, 2.47, 25.74], [3.22, 0.07, 24.41], [1.08, 1.67, 24.41], [5.35, 0.87, 23.08], [1.08, 8.86, 23.08], [2.15, 0.87, 23.08], [1.08, 1.67, 21.74], [3.22, 0.07, 21.74], [1.08, 8.86, 20.41], [5.35, 0.87, 20.41], [0.02, 2.47, 20.41], [3.22, 0.07, 19.08], [1.08, 1.67, 19.08]], "relaxed_positions_A": [[1.6, 1.6, 7.32], [6.4, 9.59, 8.56], [1.6, 1.6, 9.82], [3.2, 3.2, 11.12], [1.6, 1.6, 12.39], [0.0, 9.59, 13.7], [1.61, 1.59, 15.1], [6.36, 0.02, 16.21], [4.82, 1.4, 17.53], [1.6, 4.79, 7.32], [6.4, 3.2, 8.56], [1.6, 4.8, 9.82], [3.2, 6.4, 11.12], [1.6, 4.8, 12.39], [6.4, 3.17, 13.71], [1.55, 4.76, 14.99], [6.38, 3.17, 16.3], [1.46, 4.68, 17.46], [1.6, 7.99, 7.32], [6.4, 6.39, 8.56], [1.6, 7.99, 9.82], [3.2, 0.0, 11.12], [1.6, 7.99, 12.39], [-0.0, 6.42, 13.7], [1.62, 8.01, 15.04], [0.04, 6.45, 16.29], [1.34, 8.54, 17.87], [4.8, 1.6, 7.32], [3.2, 9.59, 8.56], [4.8, 1.6, 9.82], [6.4, 3.2, 11.12], [4.8, 1.6, 12.39], [3.18, -0.01, 13.71], [4.75, 1.58, 15.0], [3.16, -0.02, 16.37], [2.54, 2.44, 18.38], [4.8, 4.79, 7.32], [3.2, 3.2, 8.56], [4.8, 4.8, 9.82], [6.4, 6.4, 11.12], [4.8, 4.8, 12.39], [3.19, 3.2, 13.69], [4.87, 4.85, 15.03], [3.29, 3.27, 16.28], [5.09, 5.04, 17.66], [4.8, 7.99, 7.32], [3.2, 6.39, 8.56], [4.8, 7.99, 9.82], [6.4, 0.0, 11.12], [4.8, 7.99, 12.39], [3.21, 6.4, 13.69], [4.77, 8.01, 15.09], [3.16, 6.29, 16.25], [3.64, 7.67, 18.09], [3.26, 2.4, 31.0], [1.13, 4.0, 31.0], [2.19, 5.6, 31.0], [5.39, 3.2, 29.66], [3.26, 4.8, 29.66], [1.13, 4.0, 28.33], [3.26, 2.4, 28.33], [4.33, 4.0, 28.33], [3.26, 4.8, 26.99], [5.39, 3.2, 26.99], [3.26, 2.4, 25.66], [1.13, 4.0, 25.66], [2.19, 5.6, 25.66], [5.39, 3.2, 24.33], [3.26, 4.8, 24.33], [1.18, 3.98, 22.95], [3.3, 2.39, 23.05], [4.35, 4.0, 22.98], [3.26, 4.76, 21.63], [5.53, 3.24, 21.66], [3.28, 2.44, 20.6], [1.12, 3.98, 20.12], [2.22, 5.61, 20.33], [5.06, 3.13, 19.01], [3.23, 4.75, 18.94], [5.39, 5.6, 31.0], [3.26, 7.2, 31.0], [4.33, 8.8, 31.0], [1.13, 6.4, 29.66], [5.39, 8.0, 29.66], [3.26, 7.2, 28.33], [5.39, 5.6, 28.33], [0.06, 7.2, 28.33], [5.39, 8.0, 26.99], [1.13, 6.4, 26.99], [5.39, 5.6, 25.66], [3.26, 7.2, 25.66], [4.33, 8.8, 25.66], [1.13, 6.4, 24.33], [5.39, 8.0, 24.33], [3.22, 7.16, 22.99], [5.38, 5.6, 23.0], [0.07, 7.18, 22.99], [5.39, 7.99, 21.68], [1.06, 6.35, 21.59], [5.4, 5.57, 20.26], [3.35, 7.2, 20.37], [4.4, 8.83, 20.32], [1.39, 6.49, 18.87], [5.75, 7.94, 19.11], [1.13, 8.8, 31.0], [5.39, 0.8, 31.0], [0.06, 2.4, 31.0], [3.26, 0.0, 29.66], [1.13, 1.6, 29.66], [5.39, 0.8, 28.33], [1.13, 8.8, 28.33], [2.19, 0.8, 28.33], [1.13, 1.6, 26.99], [3.26, 0.0, 26.99], [1.13, 8.8, 25.66], [5.39, 0.8, 25.66], [0.06, 2.4, 25.66], [3.26, 0.0, 24.33], [1.13, 1.6, 24.33], [5.44, 0.84, 23.02], [1.13, 8.79, 23.02], [2.18, 0.81, 22.99], [1.18, 1.6, 21.56], [3.32, -0.03, 21.74], [1.2, 8.78, 20.43], [5.42, 0.81, 20.44], [0.05, 2.39, 20.19], [3.12, 0.28, 19.26], [0.59, 1.21, 18.65]], "largest_force_eV_per_A": 0.079}, "notes_on_the_results": {"warnings": ["The joined cell has rearranged, moving an atom of Si in MoSi₂ by 3.2 Å, and another search could end elsewhere."]}, "run_times": ["structure search with the learned potential PET-MAD and D3 (129 atoms): 232 s on 16 vCPUs (AMD EPYC).", "r²SCAN+rVV10 relaxation of a slab in our DFT code, 6 runs (54 to 129 atoms): 95 to 3,797 s each on 16 vCPUs (AMD EPYC, Intel Xeon).", "r²SCAN+rVV10 single point of a slab in our DFT code, 2 runs (129 atoms): 402 to 848 s each on 60 vCPUs (Intel Xeon).", "r²SCAN+rVV10 single point of a slab in our DFT code, 3 runs (54 to 75 atoms): 47 to 701 s each on 16 vCPUs (Intel Xeon)."]}